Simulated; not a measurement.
{"formula": "Zr5Ge2Si2", "space_group": "Cmce", "property": "plasma frequency and Fermi velocity", "method": {"name": "r²SCAN", "program": "The DFT code and BoltzTraP2 26.3.1", "known_error": "In our tests on 28 metals, its plasma frequencies missed the measured ones by 13% in the median and were mostly too high, most of all in the magnets Fe and FeSn, at 1.7 and 2.6 times the measured."}, "notes": ["BoltzTraP2 interpolated the bands from 1944 irreducible k-points. The sums over the Fermi surface are at 300 K, without spin–orbit coupling. The plasma frequency is Drude's, unscreened. All electrons are taken to have one mean free path λ, which isn't calculated. Correlations that make electrons heavier are left out."], "structure": {"cell": {"a": 13.677, "b": 7.143, "c": 7.101}, "sites": [["Zr", "4a", 0, 0, 0], ["Zr", "16g", 0.1338, 0.1707, 0.3312], ["Ge", "8d", 0.2061, 0, 0], ["Si", "8f", 0, 0.1236, 0.6234]], "relaxed_in": "r²SCAN", "starting_structure": "a calculated one from the Alexandria database"}, "values": {"plasma_frequency_eV": 2.6, "rms_fermi_velocity_1e5_m_per_s": 2.82, "resistivity_times_mean_free_path_1e-16_ohm_m2": 21.9, "lowest_plasma_frequency_eV": 2.26, "highest_plasma_frequency_eV": 2.88, "resistivity_times_mean_free_path_along_best_axis_1e-16_ohm_m2": 17.6, "resistivity_times_mean_free_path_along_worst_axis_1e-16_ohm_m2": 27.7}, "ground_state": {"method": "r²SCAN", "program": "dft", "energy_above_hull_meV_per_atom": 25, "magnetic_order": "none"}, "notes_on_the_results": {"notes": ["The plasma frequency is 2.88 eV along b, 2.62 along c and 2.26 along a, with a root mean square of 2.60. On their own k-mesh, these sums have 0.63 states per eV and atom at the Fermi level.", "The resistivity times λ is 17.6 × 10⁻¹⁶ Ω m² along b, 22.7 along c and 27.7 along a, with a harmonic mean of 21.9."]}, "run_times": {"this_property": ["r²SCAN single point with band energies, 5 runs (18 atoms, 128 k-points): from 14 s (bands at 52 k-points) to 1.7 min (bands at 972 k-points) on 16 vCPUs (AMD EPYC), summing to 3.6 min.", "r²SCAN single point with band energies, 2 runs (18 atoms, 128 k-points): 2.2 min (bands at 290 k-points) and 2.3 min (bands at 320 k-points) on 4 vCPUs.", "r²SCAN single point with band energies, 3 runs (18 atoms, 128 k-points): from 4 s (bands at 320 k-points) to 5 s (bands at 972 k-points) on one H100 GPU, summing to 13 s.", "BoltzTraP2, band interpolation and Boltzmann transport, 5 runs (18 atoms, 9 bands): from 3 s (52 irreducible k-points) to 25 s (1,944 irreducible k-points) on 4 vCPUs (AMD EPYC), summing to 39 s.", "Together these used 79 vCPU-minutes and 13 s of an H100."]}}